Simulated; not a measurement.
{"formula": "AgAlSe2", "space_group": "I-42d", "property": "quasiparticle band gap", "method": {"name": "G₀W₀ from r²SCAN with the DFT code's correction for the incomplete basis, without phonons or spin–orbit coupling, but for the values that name the coupling", "program": "The DFT code, with the basis correction from", "known_error": "In our tests on 29 compounds of Ag, G₀W₀ from r²SCAN with the basis correction and the self-energy's diagonal alone missed 16 measured band gaps by 0.2 eV on average (by 7% in the median) and by 0.4 at worst, and was too wide in 4 and too narrow in 12. It lay from 0.27 eV below to 0.70 eV above the 13 measured optical gaps, which excitons can lower, and differed from them by 9% in the median. Spin–orbit coupling was included in those tests."}, "notes": ["For the gap with spin–orbit coupling, each band edge is moved as the coupling moves it in r²SCAN.", "Excitons absorb light below this gap: by some tens of meV in a covalent semiconductor, by up to several tenths of an eV in an oxide, and by 1 to 4 eV where molecular ions or separate groups, such as NO₂⁻ or VO₄³⁻, hold them."], "structure": {"cell": {"a": 6.001, "c": 10.935}, "sites": [["Ag", "4a", 0, 0, 0], ["Al", "4b", 0, 0, 0.5], ["Se", "8d", 0.2875, 0.25, 0.125]], "relaxed_in": "r²SCAN", "starting_structure": "a measured one from the Crystallography Open Database"}, "values": {"band_gap_eV": 2.78, "gap_type": "direct", "valence_top_at": "Γ", "conduction_bottom_at": "Γ", "least_direct_gap_eV": 2.78, "numerical_error_eV": 0.25, "quasiparticle_weight_at_valence_top": 0.77, "quasiparticle_weight_at_conduction_bottom": 0.81, "gap_between_the_same_states_in_r²SCAN_eV": 1.79, "gap_between_the_same_states_with_bare_exchange_eV": 8.6, "band_gap_with_spin_orbit_eV": 2.75, "least_direct_gap_with_spin_orbit_eV": 2.75}, "measured": ["The measured band gap is 2.55 eV, at an unstated temperature, taken here to be of the form with space group I-42d (quoted by Jaffe and Zunger, Physical Review B, 1984).", "A measured gap includes the effects of vibrations and of spin–orbit coupling, which usually narrow it, and an optical one is lower again by the exciton's binding. Where the gap is indirect, a value that isn't said to be direct or indirect may be the lowest direct gap.", "Measured: band gap 2.55 eV (chalcopyrite).", "Measured: band gap 2.55 eV."], "ground_state": {"method": "r²SCAN", "program": "dft", "energy_above_hull_meV_per_atom": 0, "band_gap_eV": 1.79, "magnetic_order": "none"}, "notes_on_the_results": {"notes": ["On 32 k-points, with the screening and the empty bands cut off at 100 eV, G₀W₀'s gap is an unconverged 2.45 eV between the final edge states. Extrapolating the mesh, from 16 and 32 points, changes that by +0.04 eV. The DFT code's own correction for the incomplete basis, taken from two further runs on that finer mesh, one without it and one with it and with the program's own choice of bands and screening cutoff, changes it by +0.28 eV. The numerical error is about ±0.25 eV, mostly from the basis. The basis's share of that error isn't measured for this crystal, but is taken as 40% of the correction, and at least 0.25 eV.", "The compact d levels of Ag converge very slowly with the basis in GW, so where they form a band edge, the gap rests on the DFT code's correction for that basis, and may be off by a few tenths of an eV.", "As is usual, this G₀W₀ takes only the self-energy's diagonal, and linearises the quasiparticle equation. The weights Z are from the runs without the basis correction.", "The DFT code gives the quasiparticle levels and their correction for the basis, and our own scripts extrapolate them in k-points and interpolate them onto a denser mesh of k-points."]}, "run_times": {"this_property": ["G₀W₀@r²SCAN quasiparticle energies with their ground state, 2 runs (8 atoms, 501 bands, 100 eV screening cutoff): 76 s (16 k-points) and 3.5 min (32 k-points) on 4 vCPUs (AMD EPYC).", "r²SCAN single point with band energies, 2 runs (8 atoms, 75 k-points): 9 s (bands at 1 k-point) and 10 s (bands at 6 k-points) on 4 vCPUs (Intel Xeon).", "G₀W₀@r²SCAN quasiparticle energies without the basis correction, with their ground state (8 atoms, 32 k-points, 501 bands, 100 eV screening cutoff): 42 s on 4 vCPUs (Intel Xeon).", "G₀W₀@r²SCAN quasiparticle energies with the basis correction, with their ground state (8 atoms, 32 k-points, 315 bands, 101 eV screening cutoff): 40 s on 4 vCPUs (Intel Xeon).", "r²SCAN+SOC single point with band energies (8 atoms, 75 k-points, with a search for the band edges): 40 s on 16 vCPUs (AMD EPYC).", "Together these used 37 vCPU-minutes."]}}